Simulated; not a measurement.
{"formula": "ZnBi", "space_group": "P6_3/mmc", "property": "optical response and colour of a metal", "method": {"name": "r²SCAN+rVV10", "program": "dft", "known_error": "In our tests on 21 metals, its reflectance near 633 nm missed the measured one by 4 percentage points in the median, but by 19 to 28 in copper, TiN and AuAl₂, and in an earlier test by 38 in VN."}, "notes": ["The spectrum is that of independent particles, without local fields or spin–orbit coupling. The free electrons' damping isn't calculated, but taken as 0.1 eV. The transitions between bands are smeared by 0.1 eV, and their lifetimes, which would smooth peaks and dips, are left out.", "A reflectance is a flat surface's at normal incidence, and the colour is that of its mirror reflection in daylight. They and ε are means over polarisations. The film is free-standing and has that mean ε, and the sunlight is AM1.5G. The sphere is far smaller than the wavelength, and a value for a range is a mean over photon energy. The dip is the lowest clear local minimum from 390 to 750 nm, and its place is only rough.", "The lowest plasmon is taken as the first energy at which ε₁ rises through zero with an ε₂ under 2, or under 5 if that zero is sharp. The strongest peak of energy loss can lie far higher. Over 8 eV ε₁ often grazes zero, so the plasmon can be many eV wide, and another zero could have counted. Its energy hasn't been tested against measurement."], "caution": "The crystal's structure or ground state is in some doubt; see the notes after the results.", "structure": {"cell": {"a": 4.627, "c": 5.171}, "sites": [["Zn", "2a", 0, 0, 0], ["Bi", "2c", "1/3", "2/3", 0.25]], "relaxed_in": "r²SCAN+rVV10", "starting_structure": "a calculated one from the Alexandria database"}, "values": {"unscreened_plasma_energy_of_free_electrons_eV": 8.41, "least_unscreened_plasma_energy_over_polarisations_eV": 7.57, "polarisation_of_plasmon_and_onset": "across c", "lowest_plasmon_eV": 12.68, "interband_onset_eV": null, "reflectance_percent": {"450 nm": 78, "550 nm": 69, "633 nm": 68, "650 nm": 69}, "permittivity_at_633_nm": {"ε1": -15, "ε2": 21}, "dip_in_reflectance": {"wavelength_nm": 600, "reflectance_percent": 68}, "interband_ε2": {"0.5 eV": 82, "0.75 eV": 25, "1 eV": 14, "1.25 eV": 24, "1.5 eV": 28, "2 eV": 20, "3 eV": 9.6, "5 eV": 5.4}, "plasmonic_quality_−ε1/ε2_at_633_nm": 0.71, "colour_CIELAB": {"L*": 87, "a*": 1, "b*": -6, "C*": 6}, "sunlight_absorbed_by_an_opaque_piece_percent": 23, "daylight_through_a_10_nm_film_percent": 17, "width_of_hyperbolic_range_eV": 0.0, "absorption_of_a_small_sphere_in_water_um2_per_um3": {"400 to 700 nm": 9.5, "700 to 1350 nm": 3.4}, "mean_interband_ε2_from_800_to_2500_nm": 29}, "ground_state": {"method": "r²SCAN+rVV10", "program": "dft", "energy_above_hull_meV_per_atom": 127, "magnetic_order": "none"}, "notes_on_the_results": {"notes": ["The free electrons' plasma energy is 8.41 eV (8.8 across c and 7.6 along c). The plasmon is given for light polarised across c, where the crystal conducts best. With the transitions between bands, the lowest plasmon lies at 12.68 eV, where that polarisation's ε₁ rises through zero and ε₂, with the free electrons' part, is 0.66.", "Up to 8 eV, the mean ε₂ of the transitions between bands has local peaks of 28 at 1.4 eV and 8.9 at 4.1 eV. For light polarised across c, the ε₂ of the transitions between bands is already over 1 at 0.3 eV, the lowest energy that is looked at, so no onset is given. A clear window, in which it stays under 1 just above the plasmon, is looked for only where the plasmon lies under 5 eV.", "At 633 nm, by axis, ε is −23 + 23i across c and 0.94 + 18i along c. Depending on the polarisation, it reflects 77% across c and 51% along c, a contrast of 26 points.", "The absorption of a small sphere of it in water has no strong, clear peak between 0.5 and 5 eV, but rises to 87 μm² per μm³ by 5 eV. The sphere's plasmon needs ε₁ near −3.5 and a small ε₂.", "From 1.91 eV to 2.36 eV, ε₁ is negative for one polarisation and positive for another. But to count as hyperbolic it has to be larger in size than ε₂ in both, and no such range is 0.05 eV wide. Within that stretch it comes nearest at 2.16 eV, where ε is −20 + 21i across c and 3.7 + 22i along c.", "The remaining notes are on the crystal's structure and ground state.", "Another structure of this formula, one from the Materials Project in space group Pbca, lies 24 meV per atom below the crystal."]}, "run_times": {"this_property": ["r²SCAN+rVV10 single point with independent-particle optics (4 atoms, 900 k-points, 56 bands, k·p interpolation between the k-points): 51 s on 4 vCPUs (Intel Xeon)."]}}